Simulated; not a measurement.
{"material": "amorphous Sn₀.₉Mg₀.₁O₁.₉ on GaN", "family": "amorphous insulators on GaN and silicon carbide", "design": {"channel": "GaN", "host": "Sn", "guest": "Mg", "share": 0.1, "nitrogen": 0}, "what": "one cell of amorphous Sn₀.₉Mg₀.₁O₁.₉", "formula": "Mg4Sn35O74", "method": "Quenched from the melt with the learned potential PET-MAD, which also gave the vibrations, and relaxed with its cell in r²SCAN (our DFT code). The gap with vibrations is from one snapshot, so its difference from the gap at rest is noisy. A gap is at Γ. It passes over one filled level for every 20 anions, and up to as many empty ones that are spread over fewer than ten atoms. The optical permittivity is from r²SCAN in VASP.", "check_against_measurements": {"summary": "Barriers for holes were compared with 18 photoemission values from three groups, mostly of simple oxides on GaN. A change of insulator within one group's values was 0.63 eV off, against 1.03 eV for predicting no change, but among the metal oxides alone it was hardly better than predicting no change. Barriers for electrons failed the same check (1.6 eV off, no better than no change), and oxynitrides, the interface's own dipole and the other properties are unchecked.", "properties": {"barrier for holes": {"bar": "missed, with an error in a change of 0.63 eV, where 0.5 was allowed and predicting no change gives 1.03", "least_change_taken_as_resolved": "0.65 eV"}}, "failed": {"barrier for electrons": "an error in a change of 1.63 eV, against a bar of 0.50 and 1.60 for predicting no change"}}, "known_limit": "Against 12 measured cases on GaN and SiC, ten of this method's conduction edges were within about 0.8 eV, as often high as low. MgO's was about 3 eV too low, and that of an oxide of Al and Ti 1.5 eV too high. So a change in the barrier for electrons between insulators was no better than predicting none.", "caveats": ["By our own rule, a cell is partly crystallised if its cations' strongest Bragg peak is over half a perfect crystal's. Glassy ones have 0.15 to 0.4 of it, and some lie between.", "The hybrid's gaps of these glasses can miss those of real films by about 2 eV either way. Silica's is 9.9 eV against a measured 8.9 (Afanas'ev and Stesmans, 2000), and MgO's barriers on GaN are 2.3 eV for holes and 0.1 for electrons, against a measured 1.2 and 2.8 (Supardan and colleagues, 2019)."], "quench_ps": 14.7, "partly_crystallised": false, "density_g_cm3": 6.076, "optical_permittivity_zz": 4.027, "gap_ev": {"r2scan": 1.617, "hse06": 2.649, "dielectric_dependent_pbe0": 3.364, "dielectric_dependent_pbe0_with_vibrations": 3.217}, "cations": {"Mg": {"anions_around": 4.75, "median_bond_angstrom": 2.023}, "Sn": {"anions_around": 5.771, "median_bond_angstrom": 2.067}}, "largest_force_left_ev_angstrom": 0.017, "structure_from_learned_potential": {"lattice_angstrom": [[11.454, 0.0, 0.0], [0.0, 11.454, 0.0], [0.0, 0.0, 11.454]], "sites_fractional": [["O", 0.0793, 0.4604, 0.5529], ["Mg", 0.2492, 0.3581, 0.1922], ["Sn", 0.9737, 0.2687, 0.0122], ["O", 0.1729, 0.3343, 0.339], ["O", 0.4037, 0.3451, 0.4229], ["O", 0.8547, 0.8717, 0.0925], ["Sn", 0.0239, 0.86, 0.1529], ["Sn", 0.8807, 0.8635, 0.9154], ["O", 0.4945, 0.3702, 0.8194], ["Sn", 0.004, 0.3108, 0.3144], ["O", 0.8143, 0.0496, 0.9063], ["O", 0.3194, 0.9125, 0.2826], ["Sn", 0.4486, 0.3189, 0.9965], ["Sn", 0.17, 0.4699, 0.9656], ["Sn", 0.0597, 0.3477, 0.6891], ["O", 0.581, 0.2028, 0.0323], ["O", 0.0608, 0.8637, 0.977], ["O", 0.3485, 0.4637, 0.9772], ["O", 0.0011, 0.4806, 0.2726], ["O", 0.7547, 0.6762, 0.3087], ["O", 0.7164, 0.5107, 0.8691], ["O", 0.2533, 0.9971, 0.8826], ["Sn", 0.3341, 0.6414, 0.0773], ["O", 0.4006, 0.296, 0.1698], ["O", 0.0533, 0.1351, 0.3877], ["O", 0.3296, 0.0598, 0.6539], ["O", 0.3532, 0.4769, 0.6094], ["O", 0.2205, 0.2911, 0.6155], ["Sn", 0.4505, 0.2002, 0.3194], ["Sn", 0.1843, 0.0198, 0.3203], ["O", 0.6227, 0.4728, 0.3917], ["O", 0.5899, 0.4201, 0.0565], ["O", 0.1795, 0.9692, 0.5078], ["Sn", 0.61, 0.5844, 0.0067], ["Sn", 0.7402, 0.3412, 0.4171], ["O", 0.2097, 0.649, 0.948], ["O", 0.9258, 0.7005, 0.8799], ["Sn", 0.9517, 0.5902, 0.5613], ["Sn", 0.2402, 0.4122, 0.4831], ["O", 0.2947, 0.1397, 0.3805], ["Mg", 0.2169, 0.1341, 0.5488], ["Sn", 0.0762, 0.8236, 0.4961], ["O", 0.9298, 0.9369, 0.5162], ["O", 0.5201, 0.8165, 0.2718], ["O", 0.9718, 0.2199, 0.1761], ["O", 0.7987, 0.2641, 0.0141], ["O", 0.9135, 0.3004, 0.4629], ["Sn", 0.5804, 0.956, 0.3937], ["O", 0.6663, 0.9499, 0.5613], ["O", 0.7372, 0.2717, 0.7911], ["Sn", 0.2124, 0.8231, 0.8936], ["Sn", 0.2044, 0.1082, 0.011], ["O", 0.5628, 0.1319, 0.7423], ["O", 0.5315, 0.6743, 0.8835], ["O", 0.3489, 0.8177, 0.0194], ["Sn", 0.5658, 0.842, 0.8783], ["Sn", 0.3245, 0.8862, 0.6114], ["O", 0.1758, 0.4203, 0.8016], ["Sn", 0.3744, 0.7539, 0.3684], ["Sn", 0.4344, 0.9325, 0.1441], ["O", 0.204, 0.5138, 0.1364], ["Sn", 0.7011, 0.7966, 0.1902], ["O", 0.0395, 0.1129, 0.9442], ["O", 0.2152, 0.8093, 0.7249], ["O", 0.8155, 0.0876, 0.6576], ["O", 0.1233, 0.0147, 0.1501], ["O", 0.5918, 0.8534, 0.061], ["O", 0.9297, 0.4864, 0.713], ["O", 0.5194, 0.0491, 0.2487], ["O", 0.4474, 0.8754, 0.4848], ["O", 0.267, 0.7086, 0.2284], ["Sn", 0.671, 0.147, 0.8935], ["Sn", 0.649, 0.1304, 0.5889], ["O", 0.9884, 0.4562, 0.9865], ["O", 0.7308, 0.8466, 0.8086], ["O", 0.7803, 0.718, 0.5767], ["O", 0.1604, 0.2925, 0.0436], ["O", 0.5009, 0.6484, 0.449], ["Sn", 0.6907, 0.3045, 0.1429], ["O", 0.0307, 0.6684, 0.4187], ["Sn", 0.4883, 0.4782, 0.5034], ["Mg", 0.862, 0.5703, 0.2203], ["O", 0.7571, 0.151, 0.4424], ["Sn", 0.8131, 0.8787, 0.6383], ["O", 0.6174, 0.2631, 0.2939], ["Sn", 0.4077, 0.0618, 0.8082], ["O", 0.4924, 0.6222, 0.1305], ["O", 0.4451, 0.8877, 0.7571], ["O", 0.3477, 0.0773, 0.098], ["O", 0.6075, 0.5333, 0.6254], ["Sn", 0.1269, 0.6028, 0.281], ["O", 0.9671, 0.2811, 0.8264], ["O", 0.9468, 0.9292, 0.7635], ["Sn", 0.8849, 0.5408, 0.8712], ["O", 0.7511, 0.6457, 0.0859], ["O", 0.0676, 0.8835, 0.3223], ["O", 0.9981, 0.7418, 0.6316], ["O", 0.2514, 0.76, 0.4985], ["Sn", 0.6435, 0.4046, 0.7374], ["O", 0.3425, 0.2115, 0.8913], ["O", 0.6447, 0.311, 0.5737], ["Mg", 0.3342, 0.3713, 0.7464], ["O", 0.7278, 0.9195, 0.3092], ["O", 0.0106, 0.6882, 0.175], ["Sn", 0.6868, 0.6277, 0.4614], ["O", 0.2646, 0.55, 0.3806], ["O", 0.5387, 0.0132, 0.9231], ["O", 0.0316, 0.166, 0.6399], ["Sn", 0.9198, 0.114, 0.4997], ["O", 0.5235, 0.1112, 0.4664], ["O", 0.8015, 0.3904, 0.2497], ["Sn", 0.9402, 0.1072, 0.7878], ["O", 0.8216, 0.5098, 0.4803]]}, "structure_after_r2scan": {"lattice_angstrom": [[11.307, 0.137, 0.01], [0.137, 11.845, 0.173], [0.01, 0.173, 11.096]], "sites_fractional": [["O", 0.0711, 0.4695, 0.5491], ["Mg", 0.2152, 0.3383, 0.1806], ["Sn", 0.9871, 0.2798, 0.9998], ["O", 0.1648, 0.3335, 0.3508], ["O", 0.4017, 0.3383, 0.43], ["O", 0.854, 0.8707, 0.1044], ["Sn", 0.0305, 0.8625, 0.156], ["Sn", 0.867, 0.8541, 0.9195], ["O", 0.4884, 0.3579, 0.8103], ["Sn", 0.9919, 0.3225, 0.3266], ["O", 0.8143, 0.046, 0.9088], ["O", 0.3098, 0.9163, 0.276], ["Sn", 0.4458, 0.3184, 0.9944], ["Sn", 0.171, 0.4875, 0.9597], ["Sn", 0.0447, 0.3713, 0.695], ["O", 0.5862, 0.1992, 0.0332], ["O", 0.0532, 0.8656, 0.9742], ["O", 0.3501, 0.4648, 0.9604], ["O", 0.9988, 0.4914, 0.2859], ["O", 0.7484, 0.6695, 0.2796], ["O", 0.6862, 0.5498, 0.8423], ["O", 0.2569, 0.9968, 0.8883], ["Sn", 0.3514, 0.6467, 0.0654], ["O", 0.3858, 0.3006, 0.1685], ["O", 0.0341, 0.1359, 0.3729], ["O", 0.3444, 0.0581, 0.6579], ["O", 0.3517, 0.4735, 0.6057], ["O", 0.2017, 0.2907, 0.6305], ["Sn", 0.44, 0.2049, 0.3211], ["Sn", 0.1752, 0.0292, 0.3197], ["O", 0.6177, 0.4679, 0.3767], ["O", 0.5913, 0.4119, 0.0466], ["O", 0.1847, 0.9697, 0.5089], ["Sn", 0.6155, 0.5804, 0.0177], ["Sn", 0.7318, 0.3347, 0.4284], ["O", 0.213, 0.6575, 0.9468], ["O", 0.9192, 0.6975, 0.8929], ["Sn", 0.9426, 0.5972, 0.5562], ["Sn", 0.2342, 0.4025, 0.4911], ["O", 0.2877, 0.1386, 0.3871], ["Mg", 0.2123, 0.1317, 0.5684], ["Sn", 0.0833, 0.8257, 0.503], ["O", 0.928, 0.9387, 0.5166], ["O", 0.5178, 0.8266, 0.221], ["O", 0.0418, 0.2691, 0.1682], ["O", 0.8161, 0.245, 0.0354], ["O", 0.9125, 0.2969, 0.4899], ["Sn", 0.5887, 0.9791, 0.4075], ["O", 0.6765, 0.96, 0.5753], ["O", 0.7381, 0.3221, 0.8206], ["Sn", 0.2084, 0.8289, 0.8954], ["Sn", 0.2066, 0.119, 0.0009], ["O", 0.5832, 0.1179, 0.7743], ["O", 0.4874, 0.669, 0.9142], ["O", 0.3381, 0.8228, 0.0268], ["Sn", 0.562, 0.8186, 0.8822], ["Sn", 0.333, 0.8938, 0.6069], ["O", 0.1675, 0.4491, 0.7898], ["Sn", 0.3792, 0.772, 0.3536], ["Sn", 0.4205, 0.953, 0.1349], ["O", 0.2026, 0.5057, 0.137], ["Sn", 0.6985, 0.8119, 0.194], ["O", 0.038, 0.1156, 0.9483], ["O", 0.2135, 0.8246, 0.7206], ["O", 0.8197, 0.1254, 0.6708], ["O", 0.1175, 0.0146, 0.1457], ["O", 0.6702, 0.7599, 0.0246], ["O", 0.9157, 0.5024, 0.7198], ["O", 0.513, 0.0535, 0.2561], ["O", 0.4614, 0.8779, 0.4751], ["O", 0.2758, 0.7004, 0.2268], ["Sn", 0.7023, 0.1765, 0.8996], ["Sn", 0.6531, 0.1336, 0.6045], ["O", 0.9913, 0.4544, 0.9725], ["O", 0.7233, 0.8354, 0.8009], ["O", 0.7747, 0.7141, 0.5514], ["O", 0.1739, 0.297, 0.9971], ["O", 0.5018, 0.6568, 0.4154], ["Sn", 0.6901, 0.3033, 0.1461], ["O", 0.0472, 0.6731, 0.4256], ["Sn", 0.4607, 0.4953, 0.466], ["Mg", 0.8828, 0.5866, 0.1999], ["O", 0.7547, 0.15, 0.4439], ["Sn", 0.8182, 0.8582, 0.6329], ["O", 0.6084, 0.2639, 0.2969], ["Sn", 0.4205, 0.0511, 0.8205], ["O", 0.4967, 0.5995, 0.1487], ["O", 0.4562, 0.8866, 0.7546], ["O", 0.3298, 0.0969, 0.1209], ["O", 0.589, 0.5373, 0.5986], ["Sn", 0.1382, 0.5974, 0.2825], ["O", 0.9672, 0.2707, 0.8125], ["O", 0.9354, 0.9213, 0.765], ["Sn", 0.8596, 0.5472, 0.8879], ["O", 0.7867, 0.5446, 0.0597], ["O", 0.0682, 0.8876, 0.3281], ["O", 0.9817, 0.7458, 0.6324], ["O", 0.2652, 0.7666, 0.4976], ["Sn", 0.6274, 0.4238, 0.73], ["O", 0.3546, 0.1956, 0.896], ["O", 0.6461, 0.3084, 0.5879], ["Mg", 0.3261, 0.3829, 0.751], ["O", 0.7257, 0.9128, 0.3255], ["O", 0.0223, 0.6944, 0.1749], ["Sn", 0.6818, 0.6158, 0.4446], ["O", 0.2785, 0.5373, 0.3871], ["O", 0.5159, 0.9664, 0.969], ["O", 0.0486, 0.1211, 0.6412], ["Sn", 0.9211, 0.1127, 0.5089], ["O", 0.5216, 0.1194, 0.4832], ["O", 0.8154, 0.3504, 0.2653], ["Sn", 0.953, 0.091, 0.7896], ["O", 0.82, 0.5075, 0.474]]}, "run_times": ["r²SCAN and HSE06 on the channel's crystal in our DFT code (4 atoms): 11 s on 16 vCPUs (Intel Xeon).", "melt, quench and vibrations of the glass with PET-MAD, 6 runs (113 atoms): 1,860 to 3,031 s each on 4 vCPUs (AMD EPYC).", "r²SCAN relaxation of the glass in our DFT code, 5 runs (113 atoms): 324 to 1,145 s each on 16 vCPUs (Intel Xeon).", "levels of the glass in our DFT code, once with HSE06 and twice with dielectric-dependent PBE0, 5 runs (113 atoms): 511 to 1,048 s each on 16 vCPUs (Intel Xeon).", "r²SCAN relaxation of the glass in our DFT code, with no result: 767 s on 16 vCPUs (Intel Xeon).", "melt and quench of the insulator on the channel with PET-MAD, 10 runs (293 atoms): 598 to 2,781 s each on 16 vCPUs (AMD EPYC, Intel Xeon).", "r²SCAN relaxation of the stack in our DFT code, 10 runs (383 atoms): 411 to 1,651 s each on 16 vCPUs (Intel Xeon)."]}